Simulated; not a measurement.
{"material": "Hf6NiSb2", "space_group": "P-62m (189)", "method": "Plane-wave PAW DFT in our DFT code, on a perfect, fully ordered crystal, which may really be disordered, or stable only at another pressure or temperature. The main method, r²SCAN, relaxed it at 0 K within its space group, and searched its primitive cell for a lower electronic or magnetic state. Its Fermi surface is in r²SCAN, PBEsol, LAK (the meta-GGA of Lebeda, Aschebrock and Kümmel), HSE06 and r²SCAN with spin–orbit coupling, all from that structure and any moments, with no further search. Spin–orbit coupling is left out unless it's named. The interpolated bands were cut into sheets at a row of energies, for a thermal mean at 295 K, and Chambers's formula was summed over the electrons' semiclassical orbits on them, without magnetic breakdown. Except in any section on phonons, the scattering isn't calculated. Every state is assumed to have either the same mean free path λ or the same relaxation time, whose size then cancels from the weak-field Hall coefficient. The Hall tensors for assumed scattering in r²SCAN, PBEsol, LAK, HSE06 and r²SCAN with spin–orbit coupling, at 295 and 0 K, and any bands' parts of them, come instead from further runs, in which our own code summed the weak-field limit of Chambers's formula over the sheets' triangles, with no orbits. Those sheets were cut at the usual accuracy.", "definitions": "The Hall tensor R is that of E = (R B) × J, and is negative for electrons. Its mean is a third of its trace. The Hall density is 1/|eR|, from that mean, and counts the carriers only for a single round pocket. ρλ is the resistivity times an equal path, and its mean is that of the mean conductivity. The Hall mobility is the size of the mean R over the mean resistivity, so in an anisotropic metal it mixes directions. It's left out where the anisotropy is extreme, or puts it above the mobility for every choice of axes. The ballistic conductance is per area of the named plane. x lies along a, y in the plane of a and b, and z at right angles to both.", "tests": "Our tests, as shares of a Hall tensor's largest component (or of 0.5e-10 m³/C, if that is more), for assumed scattering: in the main method, finer meshes and sheets moved about 4,000 metals' tensors at 0 K by a median 0.3%, about one in 100 by over 10%, and the worst by 56%. Our own sum over the triangles stands in for the orbits where the usual sheets failed, where ρλ differs over tenfold between directions, or where the tensors at 0 and 295 K lie very far apart. In PBEsol, VASP with BoltzTraP2 repeated 131 cells of up to 8 atoms within a median 2.5% for equal paths and 5% for equal times, though a tenth were over about 20% off, and the worst 73%. The finer settings moved the mean transverse magnetoresistance at 100 T nm by a median 0.3% of itself and up to 20%, where it's over 0.001%. HSE06's k-mesh is twice as coarse as the others', and neither it nor the phonons' meshes were tested.", "lab_check": "Our Hall coefficients missed their lab check, which was fixed beforehand for equal paths. In 15 nonmagnetic compounds at room temperature, two of them silicides and none an aluminide, the main method's differed from the measured ones by a median 59%, with one sign wrong, and 5 of 14 elements' signs were wrong too. For equal times the compounds' differed by 57%, with no sign wrong. With the phonons' own scattering they differed by 39%, with no sign wrong, in the 14 that gave a value. Most of the measurements are of films or were read off figures, and three doubtful ones were left out. Other studies of three of our worst misses, which we looked for only afterwards, differ from those used by up to tenfold and lie nearer to ours, so these figures may overstate our errors up to twofold.", "doubts": ["Some of these results are doubtful; see the notes after them."], "with_the_phonons'_scattering": "Its phonons weren't calculated, so its stability is unchecked too.", "Hall_coefficient_at_295_K_for_assumed_scattering_1e-10_m3_C": {"r²SCAN": {"equal_mean_free_paths": {"field along a": -0.863, "field along c": 68.0, "mean": 22.1}, "equal_relaxation_times": {"field along a": -1.8, "field along c": 46.3, "mean": 14.2}}, "PBEsol": {"equal_mean_free_paths": {"field along a": -1.31, "field along c": 55.4, "mean": 17.6}, "equal_relaxation_times": {"field along a": -1.6, "field along c": 44.4, "mean": 13.7}}, "LAK": {"equal_mean_free_paths": {"field along a": -0.507, "field along c": 60.5, "mean": 19.8}, "equal_relaxation_times": {"field along a": -2.23, "field along c": 35.3, "mean": 10.3}}, "HSE06": {"equal_mean_free_paths": {"field along a": -0.347, "field along c": 79.3, "mean": 26.2}, "equal_relaxation_times": {"field along a": -1.88, "field along c": 45.1, "mean": 13.8}}, "r²SCAN with spin–orbit coupling": {"equal_mean_free_paths": {"field along a": -0.758, "field along c": 71.3, "mean": 23.3}, "equal_relaxation_times": {"field along a": -1.79, "field along c": 54.3, "mean": 16.9}}}, "its_mean_for_equal_paths": {"sign": "All 5 methods with a value have it positive, though they share that assumption.", "range_across_methods_1e-10_m3_C": 8.6, "as_percent_of_their_mean_size": 39.0}, "from_that_mean": {"r²SCAN": {"sign": "as of holes", "Hall_density_1e22_per_cm3": 0.282, "Hall_density_per_atom": 0.0579}, "PBEsol": {"sign": "as of holes", "Hall_density_1e22_per_cm3": 0.355, "Hall_density_per_atom": 0.0727}, "LAK": {"sign": "as of holes", "Hall_density_1e22_per_cm3": 0.315, "Hall_density_per_atom": 0.0645}, "HSE06": {"sign": "as of holes", "Hall_density_1e22_per_cm3": 0.238, "Hall_density_per_atom": 0.0488}, "r²SCAN with spin–orbit coupling": {"sign": "as of holes", "Hall_density_1e22_per_cm3": 0.268, "Hall_density_per_atom": 0.0549}}, "by_band_in_r²SCAN_for_equal_paths": {"about": "The bands near the Fermi level, upwards in energy, but for those with next to no part. Two that a screw axis sticks together on a face of the zone count as one.", "bands": [{"percent_of_the_conductivity": 19.3, "part_of_the_mean_Hall_coefficient_1e-10_m3_C": 0.928}, {"percent_of_the_conductivity": 18.7, "part_of_the_mean_Hall_coefficient_1e-10_m3_C": -0.259}, {"percent_of_the_conductivity": 18.7, "part_of_the_mean_Hall_coefficient_1e-10_m3_C": 0.254}, {"percent_of_the_conductivity": 22.3, "part_of_the_mean_Hall_coefficient_1e-10_m3_C": 12.8}, {"percent_of_the_conductivity": 21.0, "part_of_the_mean_Hall_coefficient_1e-10_m3_C": 8.41}]}, "magnetoresistance": {"about": "The rise of the resistivity in a field, in % and to no finer than 0.001, for equal paths. It depends only on the field times the path. A mean is over fields and currents along x, y and z. These values have no lab check.", "transverse_mean": {"r²SCAN": {"100 T nm": 1.0, "1000 T nm": 36.0}, "PBEsol": {"100 T nm": 0.88, "1000 T nm": 31.0}, "LAK": {"100 T nm": 1.2, "1000 T nm": 43.0}, "HSE06": {"100 T nm": 1.1, "1000 T nm": 42.0}, "r²SCAN with spin–orbit coupling": {"100 T nm": 1.0, "1000 T nm": 37.0}}, "longitudinal_mean": {"r²SCAN": {"100 T nm": 0.48, "1000 T nm": 20.0}, "PBEsol": {"100 T nm": 0.46, "1000 T nm": 18.0}, "LAK": {"100 T nm": 0.55, "1000 T nm": 23.0}, "HSE06": {"100 T nm": 0.48, "1000 T nm": 21.0}, "r²SCAN with spin–orbit coupling": {"100 T nm": 0.54, "1000 T nm": 21.0}}, "in_r²SCAN_at_100_T_nm": {"field along x": {"current along x": 0.72, "current along y": 2.1, "current along z": 0.022}, "field along y": {"current along x": 2.1, "current along y": 0.72, "current along z": 0.022}, "field along z": {"current along x": 0.97, "current along y": 0.98, "current along z": 0.001}}}, "Fermi_surface": {"r²SCAN": {"rho_lambda_1e-16_ohm_m2": {"along a": 92.4, "along c": 6.96, "mean": 18.1}, "mean_speed_1e5_m_s": 4.12, "ballistic_conductance_1e15_S_m2": {"(0001)": 0.761, "(10-10)": 0.146, "(11-20)": 0.145, "(10-11)": 0.672}}, "PBEsol": {"rho_lambda_1e-16_ohm_m2": {"along a": 73.7, "along c": 7.04, "mean": 17.7}, "mean_speed_1e5_m_s": 3.76, "ballistic_conductance_1e15_S_m2": {"(0001)": 0.758, "(10-10)": 0.166, "(11-20)": 0.165, "(10-11)": 0.673}}, "LAK": {"rho_lambda_1e-16_ohm_m2": {"along a": 119.0, "along c": 6.9, "mean": 18.5}, "mean_speed_1e5_m_s": 4.39, "ballistic_conductance_1e15_S_m2": {"(0001)": 0.761, "(10-10)": 0.129, "(11-20)": 0.127, "(10-11)": 0.669}}, "HSE06": {"rho_lambda_1e-16_ohm_m2": {"along a": 115.0, "along c": 6.88, "mean": 18.4}, "mean_speed_1e5_m_s": 5.12, "ballistic_conductance_1e15_S_m2": {"(0001)": 0.762, "(10-10)": 0.13, "(11-20)": 0.129, "(10-11)": 0.671}}, "r²SCAN with spin–orbit coupling": {"rho_lambda_1e-16_ohm_m2": {"along a": 107.0, "along c": 6.91, "mean": 18.4}, "mean_speed_1e5_m_s": 4.08, "ballistic_conductance_1e15_S_m2": {"(0001)": 0.76, "(10-10)": 0.133, "(11-20)": 0.134, "(10-11)": 0.671}}}, "at_0_K": {"Hall_coefficient_1e-10_m3_C": {"r²SCAN": {"equal_mean_free_paths": {"field along a": 0.011, "field along c": 78.1, "mean": 26.0}, "equal_relaxation_times": {"field along a": -1.7, "field along c": 48.1, "mean": 14.9}}}, "largest_change_of_a_component_with_finer_meshes_and_sheets_in_r²SCAN": {"equal_mean_free_paths": {"1e-10_m3_C": 1.5, "percent_of_the_largest_component": 1.9}, "equal_relaxation_times": {"1e-10_m3_C": 0.27, "percent_of_the_largest_component": 0.6}}}, "copper_calculated_likewise": {"Hall_coefficient_at_295_K_1e-10_m3_C": {"with_the_phonons'_scattering": {"r²SCAN": -0.399, "PBEsol": -0.389, "RPBE": -0.477}, "equal_mean_free_paths": {"r²SCAN": -0.357, "PBEsol": -0.358, "LAK": -0.35, "HSE06": -0.375}, "equal_relaxation_times": {"r²SCAN": -0.452, "PBEsol": -0.453, "LAK": -0.444, "HSE06": -0.472}}, "transverse_magnetoresistance_at_100_T_nm_percent": {"r²SCAN": 0.027, "PBEsol": 0.027, "LAK": 0.027, "HSE06": 0.028}}, "structure_in_r²SCAN": {"conventional_cell": {"lengths_A": [7.6715, 7.6715, 3.6179], "angles_deg": [90.0, 90.0, 120.0]}, "primitive_vectors_A": [[7.6715, 0.0, 0.0], [-3.8358, 6.6437, 0.0], [0.0, 0.0, 3.6179]], "fractional_sites": [["Hf", 0.3988, 0.0, 0.0], ["Hf", 0.0, 0.3988, 0.0], ["Hf", 0.6012, 0.6012, 0.0], ["Hf", 0.7604, 0.0, 0.5], ["Hf", 0.0, 0.7604, 0.5], ["Hf", 0.2396, 0.2396, 0.5], ["Ni", 0.0, 0.0, 0.0], ["Sb", 0.3333, 0.6667, 0.5], ["Sb", 0.6667, 0.3333, 0.5]]}, "notes_on_the_results": {"doubts": ["In HSE06 the program warned of a possible lower state, with a gap or unpaired spins, though true metals can get that warning too. None was searched for.", "In r²SCAN its ρλ differs 13-fold between directions, so a polycrystal's Hall coefficient can lie far from this mean."]}, "run_times": ["r²SCAN relaxation of the crystal, with a search for lower electronic states, in our DFT code (9 atoms): 324 s on 32 vCPUs (Intel Xeon).", "r²SCAN Fermi sheets at 295 K, with their orbits in a magnetic field, in our DFT code (9 atoms): 165 s on 16 vCPUs (Intel Xeon).", "r²SCAN Fermi sheets at 0 K, with their orbits in a magnetic field, in our DFT code, 2 runs (9 atoms): 38 to 148 s each on 16 vCPUs (AMD EPYC, Intel Xeon).", "PBEsol Fermi sheets at 295 K, with their orbits in a magnetic field, in our DFT code (9 atoms): 50 s on 16 vCPUs (Intel Xeon).", "LAK Fermi sheets at 295 K, with their orbits in a magnetic field, in our DFT code (9 atoms): 47 s on 16 vCPUs (AMD EPYC).", "HSE06 Fermi sheets at 295 K, with their orbits in a magnetic field, in our DFT code (9 atoms): 393 s on 16 vCPUs (Intel Xeon).", "r²SCAN with spin–orbit coupling Fermi sheets at 295 K, with their orbits in a magnetic field, in our DFT code (9 atoms): 335 s on 16 vCPUs (Intel Xeon).", "r²SCAN Fermi sheets at 295 K, for the sum over their triangles, in our DFT code (9 atoms): 150 s on 16 vCPUs (Intel Xeon).", "PBEsol Fermi sheets at 295 K, for the sum over their triangles, in our DFT code (9 atoms): 66 s on 16 vCPUs (AMD EPYC).", "LAK Fermi sheets at 295 K, for the sum over their triangles, in our DFT code (9 atoms): 189 s on 16 vCPUs (Intel Xeon).", "HSE06 Fermi sheets at 295 K, for the sum over their triangles, in our DFT code (9 atoms): 390 s on 16 vCPUs (AMD EPYC).", "r²SCAN with spin–orbit coupling Fermi sheets at 295 K, for the sum over their triangles, in our DFT code (9 atoms): 739 s on 16 vCPUs (Intel Xeon).", "r²SCAN Fermi sheets at 0 K, for the sum over their triangles, in our DFT code (9 atoms): 50 s on 16 vCPUs (AMD EPYC)."]}